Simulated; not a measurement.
{"formula": "CaAsO3", "space_group": "P-1", "property": "spin–orbit splittings at the band edges", "method": {"name": "r²SCAN with spin–orbit coupling", "program": "dft", "known_error": "In our tests on 11 semiconductors with no atom heavier than tellurium, r²SCAN's split-off energies were typically 5% under the measured ones (in Carrier and Wei, arXiv:cond-mat/0403409), while its gaps are usually too narrow, and its spin splittings have had only one test against measurement (Sakano et al., arXiv:1205.3005)."}, "notes": ["The bands, and so the gap, were made self-consistent with spin–orbit coupling, with no atom moved.", "The crystal has an inversion, which with time reversal keeps every level twofold, so no band's spins are split.", "Coordinates of k are in the reciprocal axes of the conventional cell.", "The remaining notes are on the crystal's structure and ground state.", "The gap in r²SCAN is typically 20 to 30% too narrow, by our tests."], "structure": {"cell": {"a": 6.812, "b": 6.866, "c": 6.742, "alpha": 94.02, "beta": 109.9, "gamma": 99.83}, "sites": [["Ca", "2i", 0.2476, 0.3464, 0.3092], ["Ca", "2i", 0.2501, 0.8794, 0.5956], ["As", "2i", 0.2764, 0.3659, 0.7922], ["As", "2i", 0.2823, 0.8298, 0.1296], ["O", "2i", 0.1176, 0.8189, 0.8787], ["O", "2i", 0.1187, 0.201, 0.5649], ["O", "2i", 0.1945, 0.6601, 0.2623], ["O", "2i", 0.3489, 0.0471, 0.2938], ["O", "2i", 0.3962, 0.5377, 0.6701], ["O", "2i", 0.4698, 0.1887, 0.8778]], "relaxed_in": "r²SCAN", "starting_structure": "a guess, made by putting other elements into another crystal's structure, and relaxing or resizing it with learned potentials"}, "values": {"r²SCAN_gap_without_the_coupling_eV": 4.41, "r²SCAN_gap_with_the_coupling_eV": 4.41, "valence_top_at": "near k = (0.21, 0.08, −0.54)", "conduction_bottom_at": "near k = (−0.17, 0.42, 0.02)", "valence_spin_splitting_meV": 0, "valence_spin_splitting_coefficient_α_eV_Å": 0, "conduction_spin_splitting_meV": 0, "conduction_spin_splitting_coefficient_α_eV_Å": 0}, "ground_state": {"method": "r²SCAN", "program": "dft", "energy_above_hull_meV_per_atom": 0, "magnetic_order": "none"}, "notes_on_the_results": {"notes": ["Without the coupling, neither edge is a threefold level that lies clear of the other bands, so no split-off energy is given."]}, "run_times": {"this_property": ["r²SCAN+SOC single point with band energies (20 atoms, 36 k-points, with a search for the band edges over many further k-points): 25 s on 16 vCPUs (AMD EPYC)."]}}